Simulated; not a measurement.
{"formula": "TlCoF4", "space_group": "C2/c", "property": "refractive index and optical absorption", "method": {"name": "r²SCAN+U by independent particles, moved to HSE06's gap, without excitons, local fields, phonons or spin–orbit coupling", "program": "dft", "known_error": "We have no test on magnets, and in our tests on 54 other crystals with direct gaps over 1.2 eV, it missed the refractive index measured below the gap by 3% on average."}, "notes": ["In a magnet one shift for all transitions is crude, and those within an ion's own shell, which colour many such crystals, are missing. If p, d or f levels of Tl form a band edge, spin–orbit coupling mixes them, which can brighten a weak or forbidden transition, though not one that parity forbids.", "The onsets share the error of HSE06's gap. In our tests on 44 magnetic insulators of 3d metals, HSE06 missed the measured gap, mostly an edge of absorption, by 0.7 eV on average, and was usually too wide.", "Coordinates of k are in the reciprocal axes of the conventional cell.", "The remaining notes are on the crystal's structure and ground state.", "In our tests on five chlorides and bromides, the gap in r²SCAN with a U was up to 1.5 eV too narrow. We have tested no fluoride, whose gap may be several eV too narrow.", "r²SCAN+U can choose the wrong magnetic order, or give one to a crystal that really has none."], "values": {"refractive_index_at_long_wavelengths": 1.87, "electronic_permittivity": 3.49, "refractive_index_at_589_nm": 1.97, "refractive_index_at_589_nm_by_polarisation": {"at 11° from c": 1.91, "along b": 1.93, "at 10° from a": 2.06}, "birefringence_at_long_wavelengths": 0.1, "birefringence_at_589_nm": 0.149, "abbe_number": 7.4, "onset_of_direct_absorption_at_1_per_μm_eV": 2.77, "onset_above_band_gap_eV": 0.02, "onset_of_direct_absorption_at_10_per_μm_eV": 2.87, "direct_absorption_at_589_nm_per_μm": 0, "efficiency_of_an_ideal_solar_cell_0.5_μm_thick_by_direct_absorption_percent": 7.5}, "structure": {"cell": {"a": 13.276, "b": 5.256, "c": 5.369, "beta": 111.17}, "sites": [["Tl", "4e", 0, 0.2208, 0.25], ["Co", "4c", 0.25, 0.25, 0], ["F", "8f", 0.1089, 0.3514, 0.8969], ["F", "8f", 0.2116, 0.0496, 0.6689]], "relaxed_in": "r²SCAN+U (U = 2.3 eV on Co)", "starting_structure": "a calculated one from the Open Quantum Materials Database"}, "ground_state": {"method": "r²SCAN+U", "program": "dft", "energy_above_hull_meV_per_atom": 54, "magnetic_order": "antiferromagnetic"}, "notes_on_the_results": {"notes": ["Every transition is moved up by 0.88 eV, which makes the least direct gap 2.76 eV, as in HSE06. That is also its band gap, to within 0.02 eV.", "The transition across r²SCAN+U's least direct gap, at the zone-boundary point k = (0.5, 0.5, 0), is weak: its Kane energy 2|p|²/m is 0.05 eV, as a mean over polarisations. No transition at that point up to 3.0 eV higher has a mean Kane energy of 1 eV.", "The polarisations' onsets lie close together: their spread, from where one reaches 1 per μm to where all do, is 0.01 eV.", "Up to 10 eV, the mean ε₂, smoothed by 0.1 eV, has 6 peaks, of which the lowest in energy and the most prominent are 1.6 at 3.0 eV, 2.6 at 5.0 eV, 5.1 at 6.8 eV and 4.9 at 8.8 eV.", "Sunlight (AM1.5G) offers 3.5 mA/cm² above the band gap of 2.75 eV, of which a film 500 nm thick on a mirror, with no reflection at its front, absorbs 3.3. With only the radiative loss of a perfect absorber with that gap, a film's efficiency would be 7.5%."]}, "run_times": {"this_property": ["HSE06 single point with band energies (12 atoms, 48 k-points, bands at 7 k-points, spin-polarised): 58 s on 16 vCPUs (Intel Xeon).", "r²SCAN+U single point with independent-particle optics (12 atoms, 243 k-points, 106 bands, k·p interpolation between the k-points, spin-polarised): 50 s on 16 vCPUs (AMD EPYC).", "r²SCAN+U single point with independent-particle optics (12 atoms, 243 k-points, 1 k-point for the optics, 28 empty bands, spin-polarised): 60 s on 16 vCPUs (Intel Xeon).", "Together these used 45 vCPU-minutes."]}}